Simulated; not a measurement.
{"series": "exchange with a surface group, as a guest atom changes (reaction: Si₃H₈(g) + H* → SiH₃* + Si₂H₆(g); crystal: Si; face: (001)-2×1; cover of the other sites: H; at a surface Si atom)", "what_changes": "a guest atom", "about": "These values are gathered from the members' own records, and the series may have further members that aren't given here. A pair of members is compared in the methods that have both. The methods disagree on it if two put it in opposite orders, each by more than any stated margin, and it's otherwise too close to tell if one is within that margin. Signs are counted likewise. A percentage is null where the mean size is within the margin. Agreement between methods doesn't show that they're right.", "quantities": [{"quantity": "the barrier from the lowest earlier minimum on the surface to the saddle, in eV", "methods_and_checks": [{"for": ["none", "with one C atom just under the site", "with one Ge atom just under the site"], "about": "Plane-wave PAW DFT on slabs in the DFT code, with no zero-point terms. A learned potential proposed the structures, r²SCAN+rVV10 converged them, and any other method is a single point on those. This sort of step hasn't been checked against measurements. Where 17 of our saddles' energies from the gas were set against experiments, mostly for small molecules on silicon and metals, r²SCAN+rVV10 was off by 0.38 eV on average (70% of their mean size), and too low in 16. On the same structures the error was 0.30 eV (55%) in rev-vdW-DF2, 0.28 eV (51%) in RPBE. RPBE has no dispersion term, so can put a state that dispersion binds, as it does a large adsorbed molecule, far too high. The methods' agreement is therefore also counted without it. A value “on a cluster” is a hybrid's on the slab, corrected to the named method on a cluster that is cut from it, and so isn't independent of that hybrid's."}, {"for": ["with one P atom just under the site"], "about": "Plane-wave PAW DFT on slabs in the DFT code, with no zero-point terms. A learned potential proposed the structures, r²SCAN+rVV10 converged them, and any other method is a single point on those. This sort of step hasn't been checked against measurements. Where 17 of our saddles' energies from the gas were set against experiments, mostly for small molecules on silicon and metals, r²SCAN+rVV10 was off by 0.38 eV on average (70% of their mean size), and too low in 16. On the same structures the error was 0.30 eV (55%) in rev-vdW-DF2, 0.28 eV (51%) in RPBE. RPBE has no dispersion term, so can put a state that dispersion binds, as it does a large adsorbed molecule, far too high. The methods' agreement is therefore also counted without it."}], "members": [{"member": "none", "r²SCAN+rVV10": 1.87, "CCSD(T) on a cluster": 2.02, "HSE06-D3(BJ)": 1.84, "rev-vdW-DF2": 1.75, "RPBE": 1.57, "ωB97M-V": 1.9}, {"member": "with one C atom just under the site", "note": "Only a part of the step has a saddle."}, {"member": "with one Ge atom just under the site", "note": "Its own record lists a doubt.", "r²SCAN+rVV10": 1.9, "CCSD(T) on a cluster": 2.06, "HSE06-D3(BJ)": 1.93, "rev-vdW-DF2": 1.75, "RPBE": 1.56, "ωB97M-V": 1.96}, {"member": "with one P atom just under the site", "note": "Its own record lists a doubt. The program warned of one of its states in HSE06-D3(BJ).", "r²SCAN+rVV10": 1.7, "HSE06-D3(BJ)": 1.78, "rev-vdW-DF2": 1.55, "RPBE": 1.39}], "agreement": {"margin": 0.03, "all methods but CCSD(T) on a cluster and RPBE": {"on_each_member's_sign": {"agree": 3, "disagree": 0}, "on_each_pair's_order": {"agree": 2, "disagree": 0, "too_close_to_tell": 1}}, "all methods": {"on_each_member's_sign": {"agree": 3, "disagree": 0}, "on_each_pair's_order": {"agree": 2, "disagree": 0, "too_close_to_tell": 1}}, "HSE06-D3(BJ) against r²SCAN+rVV10": {"on_each_member's_sign": {"agree": 3, "disagree": 0}, "on_each_pair's_order": {"agree": 2, "disagree": 0, "too_close_to_tell": 1}, "mean_difference": 0.0267, "mean_absolute_difference_as_percent_of_the_mean_size": 2.6, "mean_absolute_difference_in_changes_between_members_as_percent_of_their_mean_size": 55.0}, "rev-vdW-DF2 against r²SCAN+rVV10": {"on_each_member's_sign": {"agree": 3, "disagree": 0}, "on_each_pair's_order": {"agree": 2, "disagree": 0, "too_close_to_tell": 1}, "mean_difference": -0.14, "mean_absolute_difference_as_percent_of_the_mean_size": 7.7, "mean_absolute_difference_in_changes_between_members_as_percent_of_their_mean_size": 15.0}, "ωB97M-V against r²SCAN+rVV10": {"on_each_member's_sign": {"agree": 2, "disagree": 0}, "on_each_pair's_order": {"agree": 0, "disagree": 0, "too_close_to_tell": 1}, "mean_difference": 0.045, "mean_absolute_difference_as_percent_of_the_mean_size": 2.4, "mean_absolute_difference_in_changes_between_members_as_percent_of_their_mean_size": null}, "RPBE against r²SCAN+rVV10": {"on_each_member's_sign": {"agree": 3, "disagree": 0}, "on_each_pair's_order": {"agree": 2, "disagree": 0, "too_close_to_tell": 1}, "mean_difference": -0.317, "mean_absolute_difference_as_percent_of_the_mean_size": 17.4, "mean_absolute_difference_in_changes_between_members_as_percent_of_their_mean_size": 20.0}, "CCSD(T) on a cluster against r²SCAN+rVV10": {"on_each_member's_sign": {"agree": 2, "disagree": 0}, "on_each_pair's_order": {"agree": 0, "disagree": 0, "too_close_to_tell": 1}, "mean_difference": 0.155, "mean_absolute_difference_as_percent_of_the_mean_size": 8.2, "mean_absolute_difference_in_changes_between_members_as_percent_of_their_mean_size": null}}}, {"quantity": "the largest rise on the whole way from the reactants to the products, any desorption included, in eV", "methods_and_checks": [{"for": ["none", "with one C atom just under the site", "with one Ge atom just under the site"], "about": "Plane-wave PAW DFT on slabs in the DFT code, with no zero-point terms. A learned potential proposed the structures, r²SCAN+rVV10 converged them, and any other method is a single point on those. This sort of step hasn't been checked against measurements. Where 17 of our saddles' energies from the gas were set against experiments, mostly for small molecules on silicon and metals, r²SCAN+rVV10 was off by 0.38 eV on average (70% of their mean size), and too low in 16. On the same structures the error was 0.30 eV (55%) in rev-vdW-DF2, 0.28 eV (51%) in RPBE. RPBE has no dispersion term, so can put a state that dispersion binds, as it does a large adsorbed molecule, far too high. The methods' agreement is therefore also counted without it. A value “on a cluster” is a hybrid's on the slab, corrected to the named method on a cluster that is cut from it, and so isn't independent of that hybrid's."}, {"for": ["with one P atom just under the site"], "about": "Plane-wave PAW DFT on slabs in the DFT code, with no zero-point terms. A learned potential proposed the structures, r²SCAN+rVV10 converged them, and any other method is a single point on those. This sort of step hasn't been checked against measurements. Where 17 of our saddles' energies from the gas were set against experiments, mostly for small molecules on silicon and metals, r²SCAN+rVV10 was off by 0.38 eV on average (70% of their mean size), and too low in 16. On the same structures the error was 0.30 eV (55%) in rev-vdW-DF2, 0.28 eV (51%) in RPBE. RPBE has no dispersion term, so can put a state that dispersion binds, as it does a large adsorbed molecule, far too high. The methods' agreement is therefore also counted without it."}], "members": [{"member": "none", "r²SCAN+rVV10": 1.87, "CCSD(T) on a cluster": 2.02, "HSE06-D3(BJ)": 1.84, "rev-vdW-DF2": 1.75, "RPBE": 2.01, "ωB97M-V": 1.9}, {"member": "with one C atom just under the site", "note": "Its own record lists a doubt. One of its bonds parts where no saddle was located, so its value may be too low.", "r²SCAN+rVV10": 1.82, "CCSD(T) on a cluster": 2.06, "HSE06-D3(BJ)": 1.92, "rev-vdW-DF2": 1.72, "RPBE": 1.89, "ωB97M-V": 1.98}, {"member": "with one Ge atom just under the site", "note": "Its own record lists a doubt.", "r²SCAN+rVV10": 1.9, "CCSD(T) on a cluster": 2.06, "HSE06-D3(BJ)": 1.93, "rev-vdW-DF2": 1.75, "RPBE": 2.0, "ωB97M-V": 1.96}, {"member": "with one P atom just under the site", "note": "Its own record lists a doubt. The program warned of one of its states in HSE06-D3(BJ).", "r²SCAN+rVV10": 1.7, "HSE06-D3(BJ)": 1.78, "rev-vdW-DF2": 1.55, "RPBE": 1.87}], "agreement": {"margin": 0.03, "all methods but CCSD(T) on a cluster and RPBE": {"on_each_member's_sign": {"agree": 4, "disagree": 0}, "on_each_pair's_order": {"agree": 3, "disagree": 1, "too_close_to_tell": 2}}, "all methods": {"on_each_member's_sign": {"agree": 4, "disagree": 0}, "on_each_pair's_order": {"agree": 2, "disagree": 1, "too_close_to_tell": 3}}, "HSE06-D3(BJ) against r²SCAN+rVV10": {"on_each_member's_sign": {"agree": 4, "disagree": 0}, "on_each_pair's_order": {"agree": 3, "disagree": 1, "too_close_to_tell": 2}, "mean_difference": 0.045, "mean_absolute_difference_as_percent_of_the_mean_size": 3.3, "mean_absolute_difference_in_changes_between_members_as_percent_of_their_mean_size": 67.7}, "rev-vdW-DF2 against r²SCAN+rVV10": {"on_each_member's_sign": {"agree": 4, "disagree": 0}, "on_each_pair's_order": {"agree": 3, "disagree": 0, "too_close_to_tell": 3}, "mean_difference": -0.13, "mean_absolute_difference_as_percent_of_the_mean_size": 7.1, "mean_absolute_difference_in_changes_between_members_as_percent_of_their_mean_size": 27.7}, "ωB97M-V against r²SCAN+rVV10": {"on_each_member's_sign": {"agree": 3, "disagree": 0}, "on_each_pair's_order": {"agree": 0, "disagree": 1, "too_close_to_tell": 2}, "mean_difference": 0.0833, "mean_absolute_difference_as_percent_of_the_mean_size": 4.5, "mean_absolute_difference_in_changes_between_members_as_percent_of_their_mean_size": 162.5}, "RPBE against r²SCAN+rVV10": {"on_each_member's_sign": {"agree": 4, "disagree": 0}, "on_each_pair's_order": {"agree": 4, "disagree": 0, "too_close_to_tell": 2}, "mean_difference": 0.12, "mean_absolute_difference_as_percent_of_the_mean_size": 6.6, "mean_absolute_difference_in_changes_between_members_as_percent_of_their_mean_size": 52.3}, "CCSD(T) on a cluster against r²SCAN+rVV10": {"on_each_member's_sign": {"agree": 3, "disagree": 0}, "on_each_pair's_order": {"agree": 0, "disagree": 1, "too_close_to_tell": 2}, "mean_difference": 0.183, "mean_absolute_difference_as_percent_of_the_mean_size": 9.8, "mean_absolute_difference_in_changes_between_members_as_percent_of_their_mean_size": 112.5}}}, {"quantity": "the saddle's energy from the gas, in eV", "methods_and_checks": [{"for": ["none", "with one C atom just under the site", "with one Ge atom just under the site"], "about": "Plane-wave PAW DFT on slabs in the DFT code, with no zero-point terms. A learned potential proposed the structures, r²SCAN+rVV10 converged them, and any other method is a single point on those. This sort of step hasn't been checked against measurements. Where 17 of our saddles' energies from the gas were set against experiments, mostly for small molecules on silicon and metals, r²SCAN+rVV10 was off by 0.38 eV on average (70% of their mean size), and too low in 16. On the same structures the error was 0.30 eV (55%) in rev-vdW-DF2, 0.28 eV (51%) in RPBE. RPBE has no dispersion term, so can put a state that dispersion binds, as it does a large adsorbed molecule, far too high. The methods' agreement is therefore also counted without it. A value “on a cluster” is a hybrid's on the slab, corrected to the named method on a cluster that is cut from it, and so isn't independent of that hybrid's."}, {"for": ["with one P atom just under the site"], "about": "Plane-wave PAW DFT on slabs in the DFT code, with no zero-point terms. A learned potential proposed the structures, r²SCAN+rVV10 converged them, and any other method is a single point on those. This sort of step hasn't been checked against measurements. Where 17 of our saddles' energies from the gas were set against experiments, mostly for small molecules on silicon and metals, r²SCAN+rVV10 was off by 0.38 eV on average (70% of their mean size), and too low in 16. On the same structures the error was 0.30 eV (55%) in rev-vdW-DF2, 0.28 eV (51%) in RPBE. RPBE has no dispersion term, so can put a state that dispersion binds, as it does a large adsorbed molecule, far too high. The methods' agreement is therefore also counted without it."}], "members": [{"member": "none", "r²SCAN+rVV10": 1.44, "CCSD(T) on a cluster": 1.43, "HSE06-D3(BJ)": 1.18, "rev-vdW-DF2": 1.3, "RPBE": 2.01, "ωB97M-V": 1.29}, {"member": "with one C atom just under the site", "note": "Only a part of the step has a saddle."}, {"member": "with one Ge atom just under the site", "note": "Its own record lists a doubt.", "r²SCAN+rVV10": 1.48, "CCSD(T) on a cluster": 1.46, "HSE06-D3(BJ)": 1.27, "rev-vdW-DF2": 1.3, "RPBE": 2.0, "ωB97M-V": 1.35}, {"member": "with one P atom just under the site", "note": "Its own record lists a doubt. The program warned of one of its states in HSE06-D3(BJ).", "r²SCAN+rVV10": 1.27, "HSE06-D3(BJ)": 1.11, "rev-vdW-DF2": 1.1, "RPBE": 1.87}], "agreement": {"margin": 0.03, "all methods but CCSD(T) on a cluster and RPBE": {"on_each_member's_sign": {"agree": 3, "disagree": 0}, "on_each_pair's_order": {"agree": 2, "disagree": 0, "too_close_to_tell": 1}}, "all methods": {"on_each_member's_sign": {"agree": 3, "disagree": 0}, "on_each_pair's_order": {"agree": 2, "disagree": 0, "too_close_to_tell": 1}}, "HSE06-D3(BJ) against r²SCAN+rVV10": {"on_each_member's_sign": {"agree": 3, "disagree": 0}, "on_each_pair's_order": {"agree": 3, "disagree": 0}, "mean_difference": -0.21, "mean_absolute_difference_as_percent_of_the_mean_size": 15.0, "mean_absolute_difference_in_changes_between_members_as_percent_of_their_mean_size": 47.6}, "rev-vdW-DF2 against r²SCAN+rVV10": {"on_each_member's_sign": {"agree": 3, "disagree": 0}, "on_each_pair's_order": {"agree": 2, "disagree": 0, "too_close_to_tell": 1}, "mean_difference": -0.163, "mean_absolute_difference_as_percent_of_the_mean_size": 11.7, "mean_absolute_difference_in_changes_between_members_as_percent_of_their_mean_size": 19.0}, "ωB97M-V against r²SCAN+rVV10": {"on_each_member's_sign": {"agree": 2, "disagree": 0}, "on_each_pair's_order": {"agree": 1, "disagree": 0}, "mean_difference": -0.14, "mean_absolute_difference_as_percent_of_the_mean_size": 9.6, "mean_absolute_difference_in_changes_between_members_as_percent_of_their_mean_size": 50.0}, "RPBE against r²SCAN+rVV10": {"on_each_member's_sign": {"agree": 3, "disagree": 0}, "on_each_pair's_order": {"agree": 2, "disagree": 0, "too_close_to_tell": 1}, "mean_difference": 0.563, "mean_absolute_difference_as_percent_of_the_mean_size": 40.3, "mean_absolute_difference_in_changes_between_members_as_percent_of_their_mean_size": 38.1}, "CCSD(T) on a cluster against r²SCAN+rVV10": {"on_each_member's_sign": {"agree": 2, "disagree": 0}, "on_each_pair's_order": {"agree": 0, "disagree": 0, "too_close_to_tell": 1}, "mean_difference": -0.015, "mean_absolute_difference_as_percent_of_the_mean_size": 1.0, "mean_absolute_difference_in_changes_between_members_as_percent_of_their_mean_size": 25.0}}}, {"quantity": "the adsorption energy, in eV", "methods_and_checks": [{"for": ["none", "with one C atom just under the site", "with one Ge atom just under the site"], "about": "Plane-wave PAW DFT on slabs in the DFT code, with no zero-point terms. A learned potential proposed the structures, r²SCAN+rVV10 converged them, and any other method is a single point on those. This sort of step hasn't been checked against measurements. Where 17 of our saddles' energies from the gas were set against experiments, mostly for small molecules on silicon and metals, r²SCAN+rVV10 was off by 0.38 eV on average (70% of their mean size), and too low in 16. On the same structures the error was 0.30 eV (55%) in rev-vdW-DF2, 0.28 eV (51%) in RPBE. RPBE has no dispersion term, so can put a state that dispersion binds, as it does a large adsorbed molecule, far too high. The methods' agreement is therefore also counted without it. A value “on a cluster” is a hybrid's on the slab, corrected to the named method on a cluster that is cut from it, and so isn't independent of that hybrid's."}, {"for": ["with one P atom just under the site"], "about": "Plane-wave PAW DFT on slabs in the DFT code, with no zero-point terms. A learned potential proposed the structures, r²SCAN+rVV10 converged them, and any other method is a single point on those. This sort of step hasn't been checked against measurements. Where 17 of our saddles' energies from the gas were set against experiments, mostly for small molecules on silicon and metals, r²SCAN+rVV10 was off by 0.38 eV on average (70% of their mean size), and too low in 16. On the same structures the error was 0.30 eV (55%) in rev-vdW-DF2, 0.28 eV (51%) in RPBE. RPBE has no dispersion term, so can put a state that dispersion binds, as it does a large adsorbed molecule, far too high. The methods' agreement is therefore also counted without it."}], "members": [{"member": "none", "r²SCAN+rVV10": -0.43, "CCSD(T) on a cluster": -0.58, "HSE06-D3(BJ)": -0.66, "rev-vdW-DF2": -0.45, "RPBE": 0.44, "ωB97M-V": -0.61}, {"member": "with one C atom just under the site", "note": "Its own record lists a doubt.", "r²SCAN+rVV10": -0.42, "CCSD(T) on a cluster": -0.6, "HSE06-D3(BJ)": -0.65, "rev-vdW-DF2": -0.44, "RPBE": 0.45, "ωB97M-V": -0.6}, {"member": "with one Ge atom just under the site", "note": "Its own record lists a doubt.", "r²SCAN+rVV10": -0.43, "CCSD(T) on a cluster": -0.6, "HSE06-D3(BJ)": -0.66, "rev-vdW-DF2": -0.45, "RPBE": 0.44, "ωB97M-V": -0.61}, {"member": "with one P atom just under the site", "note": "Its own record lists a doubt. The program warned of one of its states in HSE06-D3(BJ).", "r²SCAN+rVV10": -0.43, "HSE06-D3(BJ)": -0.67, "rev-vdW-DF2": -0.45, "RPBE": 0.49}], "agreement": {"margin": 0.03, "all methods but CCSD(T) on a cluster and RPBE": {"on_each_member's_sign": {"agree": 4, "disagree": 0}, "on_each_pair's_order": {"agree": 0, "disagree": 0, "too_close_to_tell": 6}}, "all methods": {"on_each_member's_sign": {"agree": 0, "disagree": 4}, "on_each_pair's_order": {"agree": 0, "disagree": 0, "too_close_to_tell": 6}}, "HSE06-D3(BJ) against r²SCAN+rVV10": {"on_each_member's_sign": {"agree": 4, "disagree": 0}, "on_each_pair's_order": {"agree": 0, "disagree": 0, "too_close_to_tell": 6}, "mean_difference": -0.233, "mean_absolute_difference_as_percent_of_the_mean_size": 54.4, "mean_absolute_difference_in_changes_between_members_as_percent_of_their_mean_size": null}, "rev-vdW-DF2 against r²SCAN+rVV10": {"on_each_member's_sign": {"agree": 4, "disagree": 0}, "on_each_pair's_order": {"agree": 0, "disagree": 0, "too_close_to_tell": 6}, "mean_difference": -0.02, "mean_absolute_difference_as_percent_of_the_mean_size": 4.7, "mean_absolute_difference_in_changes_between_members_as_percent_of_their_mean_size": null}, "ωB97M-V against r²SCAN+rVV10": {"on_each_member's_sign": {"agree": 3, "disagree": 0}, "on_each_pair's_order": {"agree": 0, "disagree": 0, "too_close_to_tell": 3}, "mean_difference": -0.18, "mean_absolute_difference_as_percent_of_the_mean_size": 42.2, "mean_absolute_difference_in_changes_between_members_as_percent_of_their_mean_size": null}, "RPBE against r²SCAN+rVV10": {"on_each_member's_sign": {"agree": 0, "disagree": 4}, "on_each_pair's_order": {"agree": 0, "disagree": 0, "too_close_to_tell": 6}, "mean_difference": 0.882, "mean_absolute_difference_as_percent_of_the_mean_size": 206.4, "mean_absolute_difference_in_changes_between_members_as_percent_of_their_mean_size": null}, "CCSD(T) on a cluster against r²SCAN+rVV10": {"on_each_member's_sign": {"agree": 3, "disagree": 0}, "on_each_pair's_order": {"agree": 0, "disagree": 0, "too_close_to_tell": 3}, "mean_difference": -0.167, "mean_absolute_difference_as_percent_of_the_mean_size": 39.1, "mean_absolute_difference_in_changes_between_members_as_percent_of_their_mean_size": null}}}, {"quantity": "the reaction energy, in eV", "methods_and_checks": [{"for": ["none", "with one C atom just under the site", "with one Ge atom just under the site"], "about": "Plane-wave PAW DFT on slabs in the DFT code, with no zero-point terms. A learned potential proposed the structures, r²SCAN+rVV10 converged them, and any other method is a single point on those. This sort of step hasn't been checked against measurements. Where 17 of our saddles' energies from the gas were set against experiments, mostly for small molecules on silicon and metals, r²SCAN+rVV10 was off by 0.38 eV on average (70% of their mean size), and too low in 16. On the same structures the error was 0.30 eV (55%) in rev-vdW-DF2, 0.28 eV (51%) in RPBE. RPBE has no dispersion term, so can put a state that dispersion binds, as it does a large adsorbed molecule, far too high. The methods' agreement is therefore also counted without it. A value “on a cluster” is a hybrid's on the slab, corrected to the named method on a cluster that is cut from it, and so isn't independent of that hybrid's."}, {"for": ["with one P atom just under the site"], "about": "Plane-wave PAW DFT on slabs in the DFT code, with no zero-point terms. A learned potential proposed the structures, r²SCAN+rVV10 converged them, and any other method is a single point on those. This sort of step hasn't been checked against measurements. Where 17 of our saddles' energies from the gas were set against experiments, mostly for small molecules on silicon and metals, r²SCAN+rVV10 was off by 0.38 eV on average (70% of their mean size), and too low in 16. On the same structures the error was 0.30 eV (55%) in rev-vdW-DF2, 0.28 eV (51%) in RPBE. RPBE has no dispersion term, so can put a state that dispersion binds, as it does a large adsorbed molecule, far too high. The methods' agreement is therefore also counted without it."}], "members": [{"member": "none", "r²SCAN+rVV10": -0.23, "CCSD(T) on a cluster": -0.27, "HSE06-D3(BJ)": -0.32, "rev-vdW-DF2": -0.26, "RPBE": -0.07, "ωB97M-V": -0.27}, {"member": "with one C atom just under the site", "note": "Its own record lists a doubt.", "r²SCAN+rVV10": -0.18, "CCSD(T) on a cluster": -0.24, "HSE06-D3(BJ)": -0.28, "rev-vdW-DF2": -0.21, "RPBE": 0.06, "ωB97M-V": -0.23}, {"member": "with one Ge atom just under the site", "note": "Its own record lists a doubt.", "r²SCAN+rVV10": -0.23, "CCSD(T) on a cluster": -0.27, "HSE06-D3(BJ)": -0.32, "rev-vdW-DF2": -0.26, "RPBE": -0.07, "ωB97M-V": -0.27}, {"member": "with one P atom just under the site", "note": "Its own record lists a doubt. The program warned of one of its states in HSE06-D3(BJ).", "r²SCAN+rVV10": -0.21, "HSE06-D3(BJ)": -0.3, "rev-vdW-DF2": -0.24, "RPBE": 0.0}], "agreement": {"margin": 0.03, "all methods but CCSD(T) on a cluster and RPBE": {"on_each_member's_sign": {"agree": 4, "disagree": 0}, "on_each_pair's_order": {"agree": 2, "disagree": 0, "too_close_to_tell": 4}}, "all methods": {"on_each_member's_sign": {"agree": 2, "disagree": 1, "too_close_to_tell": 1}, "on_each_pair's_order": {"agree": 0, "disagree": 0, "too_close_to_tell": 6}}, "HSE06-D3(BJ) against r²SCAN+rVV10": {"on_each_member's_sign": {"agree": 4, "disagree": 0}, "on_each_pair's_order": {"agree": 2, "disagree": 0, "too_close_to_tell": 4}, "mean_difference": -0.0925, "mean_absolute_difference_as_percent_of_the_mean_size": 43.5, "mean_absolute_difference_in_changes_between_members_as_percent_of_their_mean_size": null}, "rev-vdW-DF2 against r²SCAN+rVV10": {"on_each_member's_sign": {"agree": 4, "disagree": 0}, "on_each_pair's_order": {"agree": 2, "disagree": 0, "too_close_to_tell": 4}, "mean_difference": -0.03, "mean_absolute_difference_as_percent_of_the_mean_size": 14.1, "mean_absolute_difference_in_changes_between_members_as_percent_of_their_mean_size": null}, "ωB97M-V against r²SCAN+rVV10": {"on_each_member's_sign": {"agree": 3, "disagree": 0}, "on_each_pair's_order": {"agree": 2, "disagree": 0, "too_close_to_tell": 1}, "mean_difference": -0.0433, "mean_absolute_difference_as_percent_of_the_mean_size": 20.3, "mean_absolute_difference_in_changes_between_members_as_percent_of_their_mean_size": 20.0}, "RPBE against r²SCAN+rVV10": {"on_each_member's_sign": {"agree": 2, "disagree": 1, "too_close_to_tell": 1}, "on_each_pair's_order": {"agree": 2, "disagree": 0, "too_close_to_tell": 4}, "mean_difference": 0.193, "mean_absolute_difference_as_percent_of_the_mean_size": 90.6, "mean_absolute_difference_in_changes_between_members_as_percent_of_their_mean_size": null}, "CCSD(T) on a cluster against r²SCAN+rVV10": {"on_each_member's_sign": {"agree": 3, "disagree": 0}, "on_each_pair's_order": {"agree": 0, "disagree": 0, "too_close_to_tell": 3}, "mean_difference": -0.0467, "mean_absolute_difference_as_percent_of_the_mean_size": 21.9, "mean_absolute_difference_in_changes_between_members_as_percent_of_their_mean_size": 40.0}}}]}